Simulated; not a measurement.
{"molecule": "CF3CF2CH3", "what": "The cross section and rate for the ionisation of 1,1,1,2,2-pentafluoropropane by electrons, with its polarisability, in the gas", "formula": "C3H3F5", "smiles": "CC(F)(F)C(F)(F)F", "about": "Each species is calculated as one molecule in vacuum, in its lowest form found. Molecules are chosen to fill series, and some have never been made.", "series": ["The ions of fluoropropanes, in the gas"], "method": {"structure": "The lowest form found of the neutral, a singlet, from starts that the learned potential OrbMol-v2 proposed. It was relaxed in ωB97X-D3(BJ), in PySCF.", "cross_section": "The binary-encounter-Bethe (BEB) model of Kim and Rudd (Phys. Rev. A 50, 3954), a formula with no fitted constant, on the binding and kinetic energies of Hartree–Fock orbitals from PySCF 2.15.1. Those are in def2-TZVP. The level with the largest share (97%) of the orbital that ωB97X-D3(BJ)'s ion lacks is moved to ωB97M-V's vertical ionisation energy, as is any that lies above that, and the others keep Hartree–Fock's energies, which are often too deep. The rates depend strongly on those levels, so they're rougher than the peak. It's the total over all the ions that a collision gives, but leaves out excitation followed by autoionisation. Orbitals of like energies are listed together.", "on_G₀W₀'s_levels": "The same sum, on ωB97X-D3(BJ)'s orbitals in that basis, with their binding energies from PySCF's G₀W₀ (density-fitted, by analytic continuation), and with no level moved. Each estimates a band of the photoelectron spectrum, without spin–orbit coupling, though beyond about 20 eV a real band often breaks up into satellites. Levels that DFT puts deeper than 40 eV only keep DFT's energies, and are marked so. A level's make-up is Löwdin's, in the free atoms' orbitals.", "dipole_and_polarisability": "ωB97M-V without its VV10 term, in PySCF, with all electrons in x2c-TZVPPall and diffuse functions. The polarisability is the electronic part alone, from the dipole in small static fields."}, "checks_against_measurements": ["On 13 measured peak cross sections of main-group molecules (etchants, CO2 and halides of Si, Ga, Ge and Sn), BEB on Hartree–Fock's levels is off by a mean of 1.54 Å² (20.6%), and it misses the limits that were set beforehand (20% in values, 50% in their differences, and 85% of those with the right sign). Its mean signed error is -9.8%, and its largest is 3.71 Å². Its differences between related molecules are 38% off, and 10 of the 11 that are clearly not zero have the right sign. On those 13, BEB on G₀W₀'s levels is off by 22.7%, and misses the limits too. On 7 more (alcohols, oxides of nitrogen and C2H2), which are too few to judge, the two are off by 12.5% and 20.6%, or 16.1% and 19.5% with a rough value for SiMe4.", "The rates, and the cross sections away from the peak, aren't checked.", "On 240 measured photoelectron bands up to 20 eV, of 50 small closed-shell molecules with no metal (matched in order), G₀W₀ is off by a mean of 0.24 eV (1.6%) and at most 1.0 eV, which passes the limit of 3% that was set beforehand. On 58 measured first bands of closed shells, many with heavy atoms, G₀W₀ is off by a mean of 0.15 eV (1.3%) and at most 0.5 eV, which passes the limit of 3% that was set beforehand. Radicals' aren't checked.", "On 16 measured polarisabilities (of hydrides, halides, three metallocenes and OsO4), ωB97M-V is off by a mean of 0.31 Å³ (3.6%), which passes the limit of 6% that was set beforehand, as do its trends. Its mean signed error is -2.2%, and its largest is 0.93 Å³. Its differences between related molecules are 11% off, and 23 of the 23 that are clearly not zero have the right sign."], "doubts": ["Some of these results are doubtful; see the notes after them."], "vertical_ionisation_energy_eV": {"ωB97M-V": 12.78, "PBE0-D3(BJ)": 12.55, "r²SCAN-D4": 12.12, "B2GP-PLYP-D3(BJ)": 12.91, "CCSD(T)": 13.15}, "Hartree–Fock_orbitals_[binding_eV,kinetic_eV,electrons]": [[14.7, 65.6, 2, "moved to the ionisation energy"], [16.0, 42.0, 2], [16.1, 35.3, 2], [17.1, 64.1, 2], [17.8, 92.2, 2], [18.4, 91.8, 4], [18.6, 89.9, 2], [19.0, 86.3, 2], [19.7, 84.6, 6], [20.7, 67.0, 2], [21.4, 75.1, 2], [23.0, 72.3, 6], [24.9, 68.8, 2], [27.4, 58.8, 2], [30.1, 54.5, 2], [44.7, 105.2, 6], [45.9, 95.5, 2], [47.6, 90.4, 2], [309.0, 436.0, 4], [313.7, 436.4, 2], [716.9, 1013.3, 10]], "BEB_cross_section_Å²": {"15 eV": 0.105, "20 eV": 0.843, "30 eV": 3.7, "50 eV": 7.31, "70 eV": 8.91, "100 eV": 9.7, "200 eV": 8.98, "500 eV": 5.97, "1000 eV": 3.81}, "its_peak": {"eV": 116, "Å²": 9.76}, "BEB_rate_coefficient_for_Maxwellian_electrons_m³_per_s": {"kT = 2 eV": {"value": 2e-17, "with_the_methods'_highest_and_lowest_ionisation_energies": [1.8e-17, 2.7e-17]}, "kT = 3 eV": {"value": 3.3e-16, "with_the_methods'_highest_and_lowest_ionisation_energies": [3.1e-16, 3.8e-16]}, "kT = 5 eV": {"value": 4e-15, "with_the_methods'_highest_and_lowest_ionisation_energies": [3.9e-15, 4.3e-15]}, "kT = 10 eV": {"value": 3.6e-14, "with_the_methods'_highest_and_lowest_ionisation_energies": [3.5e-14, 3.7e-14]}}, "on_G₀W₀'s_levels": {"G₀W₀_levels_[binding_eV,kinetic_eV,electrons,make-up]": [[13.3, 74.9, 2, "57% F 2p, 33% C 2p"], [14.9, 64.1, 4, "51% F 2p, 28% C 2p"], [15.6, 66.0, 2, "57% F 2p, 27% C 2p"], [15.7, 90.8, 4, "92% F 2p"], [16.4, 75.2, 4, "74% F 2p"], [16.6, 85.2, 2, "95% F 2p"], [17.3, 83.5, 6, "94% F 2p"], [18.4, 59.7, 2, "54% F 2p, 31% C 2p"], [19.5, 76.4, 2, "73% F 2p"], [20.9, 72.7, 6, "67% F 2p"], [22.5, 73.0, 2, "54% F 2p"], [24.5, 59.9, 2, "29% C 2s, 26% F 2p"], [26.5, 55.1, 2, "43% C 2s, 20% C 2p"], [38.4, 105.9, 4, "82% F 2s"], [38.9, 104.8, 2, "81% F 2s"], [39.8, 94.2, 2, "72% F 2s"], [40.1, 88.5, 2, "67% F 2s, 22% C 2s", "DFT's"], [282.7, 435.6, 4, "99% C 1s", "DFT's"], [286.9, 435.9, 2, "100% C 1s", "DFT's"], [675.0, 1012.8, 10, "100% F 1s", "DFT's"]], "BEB_cross_section_Å²": {"15 eV": 0.0715, "20 eV": 1.39, "30 eV": 4.85, "50 eV": 8.85, "70 eV": 10.6, "100 eV": 11.3, "200 eV": 10.3, "500 eV": 6.8, "1000 eV": 4.32}, "its_peak": {"eV": 111, "Å²": 11.4}, "BEB_rate_coefficient_for_Maxwellian_electrons_m³_per_s": {"kT = 2 eV": 2.7e-17, "kT = 3 eV": 4.7e-16, "kT = 5 eV": 5.5e-15, "kT = 10 eV": 4.6e-14}, "agreement": "Its first level, at 13.28 eV, is 4% above ωB97M-V's vertical ionisation energy. Its peak is 16% above that on Hartree–Fock's levels, and its rate at kT = 3 eV is 42% above theirs."}, "in_ωB97M-V": {"dipole_moment_D": 2.33, "mean_polarisability_Å³": 6.43}, "atoms_in_ωB97X-D3(BJ)_Å": "C 0.000 0.000 0.000; C 1.242 -0.473 0.708; F 1.034 -0.537 2.050; F 1.586 -1.721 0.292; C 2.477 0.431 0.486; F 2.223 1.674 0.917; F 3.540 -0.033 1.140; F 2.774 0.493 -0.818; H -0.277 0.991 0.359; H -0.803 -0.705 0.217; H 0.176 0.034 -1.075", "notes_on_the_results": {"doubts": ["ωB97M-V is 0.36 eV from CCSD(T) for the vertical ionisation energy, so the main value is unsure."]}, "run_times": ["ωB97X-D3(BJ) relaxations of a neutral species, with its vibrations, and its single points in four functionals and with spin–orbit coupling, and its ions at that structure, its Hartree–Fock orbitals and its dipole in small fields, in PySCF (11 atoms): 680 s on 8 vCPUs (Intel Xeon).", "ωB97X-D3(BJ) single points of a neutral and its cation, with the neutral's Hartree–Fock orbitals and G0W0 levels, in PySCF (11 atoms): 110 s on 4 vCPUs (AMD EPYC)."]}